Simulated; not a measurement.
{"formula": "CdZnSe2", "space_group": "Pmn2_1", "property": "point defect", "of": {"defect": "Se on Zn's site"}, "method": {"name": "r²SCAN+rVV10 supercell at one k-point, searched from several starting structures in PBEsol, corrected for its size, and set against HSE06's band edges", "program": "VASP 6.6.1, with our DFT code for the band edges and the permittivity, and pydefect 0.10.1 for the correction", "known_error": "This sort of defect wasn't checked systematically, but donors' levels deeper than 0.1 eV were 0.4 eV from measured ones on average, and anion vacancies' 0.6 eV; formation energies were 0.5 eV off for Schottky and Frenkel pairs, nearly all in halides, and a like calculation of neutral oxygen vacancies was 0.8 eV off."}, "notes": ["Charges from +4 to −2 were calculated, in a supercell of 48 atoms whose images lie 9.9 Å apart. There, at one mean-value k-point, away from Γ, VASP relaxed 29 defect structures with PBEsol, and then, with r²SCAN+rVV10, the best at each charge that the defect held. A relaxation stops, often at its first step in the second functional, once it is predicted to gain under 4 meV more in the first or 8 meV in the second, and that gain is counted. One that runs out of steps may have up to 50 meV left. The size correction (after Kumagai and Oba) uses a static permittivity of 9.4 to 9.8 by axis.", "Only the nearest neighbours are listed, so longer bonds may be left out.", "The remaining notes are on the crystal's structure and ground state.", "The gap in r²SCAN+rVV10 is typically 20 to 30% too narrow, by our tests."], "values": {"host_band_gap_eV": 1.85, "stable_charges": [1, 0, -2], "transition_levels": [{"charges": "+1/0", "above_valence_band_eV": 0.31, "below_conduction_band_eV": 1.54}, {"charges": "0/-2", "above_valence_band_eV": 1.35, "below_conduction_band_eV": 0.49}], "formation_energy_with_fermi_level_at_valence_band_top_eV": {"+2": 1.08, "+1": 1.08, "0": 1.39, "-1": 2.96, "-2": 4.1}, "formation_energy_with_fermi_level_in_mid_gap_eV": 1.39, "growth_for_these_energies": {"favours_the_defect": "most", "chemical_potentials_from_elements_at_0_K_eV": {"Se": 0.0, "Zn": -1.66}, "in_equilibrium_with": ["the phases into which the crystal would decompose, in its place", "elemental Se", "solid ZnSe from the Materials Project"]}, "opposite_growth": {"chemical_potentials_from_elements_at_0_K_eV": {"Se": -1.45, "Zn": -0.2}, "in_equilibrium_with": ["the phases into which the crystal would decompose, in its place", "elemental Cd", "solid CdSe from the Materials Project", "solid ZnSe from the Materials Project"], "adds_to_formation_energy_eV": 2.91}, "unpaired_electrons": {"+1": 1, "0": 0, "-2": 0}, "capture_of_a_carrier": {"charge_before": -2, "captures": "hole", "zero_phonon_line_eV": 1.15, "relaxation_energy_eV": 0.27, "mean_phonon_energy_meV": null, "huang_rhys_factor": null, "classical_barrier_to_nonradiative_capture_eV": null, "emission_peak_if_radiative_eV": 0.87, "emission_width_at_300_K_eV": 0.28}}, "structure": {"cell": {"a": 4.119, "b": 7.26, "c": 6.751}, "sites": [["Cd", "2a", 0, 0.0935, 0], ["Zn", "2a", 0, 0.4228, 0.4973], ["Se", "2a", 0, 0.1042, 0.6106], ["Se", "2a", 0, 0.4351, 0.1325]], "relaxed_in": "r²SCAN+rVV10", "starting_structure": "a calculated one from the Alexandria database"}, "ground_state": {"method": "r²SCAN+rVV10", "program": "our DFT code", "energy_above_hull_meV_per_atom": 17, "magnetic_order": "none"}, "notes_on_the_results": {"notes": ["Aligned by the mean electrostatic potential, HSE06's valence-band top lies 0.29 eV below r²SCAN+rVV10's, and its conduction-band bottom 0.25 eV above r²SCAN+rVV10's, whose gap is 1.31 eV with the supercell's settings. Unless it is said below, a deep level stays put while those edges move, so its depth changes by that edge's shift.", "The level (0/−2) takes more than one electron at once (negative U), and there the charge −1 lies 0.21 eV higher.", "At a charge of +1, with one unpaired electron and 72% of the atoms' spin on two Se, it has 3 Se at 2.47 to 2.59 Å, where Zn had 4 Se at 2.44 to 2.48 Å (of which 1 Se is now 3.08 Å away), and lies 0.5 Å off the site. At a charge of 0, it has 3 Se at 2.50 to 2.59 Å, where Zn had 4 Se at 2.44 to 2.48 Å (of which 1 Se is now 3.42 Å away), and lies 0.9 Å off the site. At a charge of −2, it has 1 Zn at 2.46 Å, 2 Se at 2.55 to 2.83 Å and 1 Cd at 2.75 Å, where Zn had 4 Se at 2.44 to 2.48 Å (of which 2 Se are now 3.47 to 3.58 Å away), and lies 1.8 Å off the site, and one Se atom has moved 1.4 Å away from the defect's site.", "At a charge of +2 it or the atoms near it can rearrange, but the best such structure that was found misses being stable by 0.00 eV where it comes nearest: it has 4 Se at 2.42 to 2.65 Å, where Zn had 4 Se at 2.44 to 2.48 Å.", "These energies put the crystal 17 meV per atom above its competing phases of other formulas, which is within the functional's error, so it is taken as level with them, which narrows the chemical potentials' range or fixes them.", "At a charge of −2 the defect can capture a hole from the valence-band top, which frees 1.15 eV. The atoms then rearrange, by 21.1 amu^½ Å in mass-weighted distance, and give 0.27 eV to phonons, so the emission peaks at 0.87 eV. Of that relaxation, 0.07 eV is the correction for the cell's size, mostly for the ions' polarisation beyond it. The motion and its forces are only those within the cell. An atom moves by 1.5 Å or more, so that distance is too long if a like site lies nearer. By the forces that set off that motion, the phonons' mean energy is 16 meV, and so the Huang–Rhys factor is 17. That makes the band 0.15 eV wide at half its height in the cold, and 0.28 eV at 300 K. The two states' parabolas cross 0.71 eV up, which is the classical barrier to capture without light. Any error in HSE06's gap passes into these energies. This capture is at the level (−1/−2), 1.15 eV above the valence-band top and 0.70 eV below the conduction-band bottom. That isn't among the levels above, since the state at a charge of −1 misses being stable by 0.21 eV where it comes nearest. In that state, with one unpaired electron and 58% of the atoms' spin on one Se, it has 3 Se at 2.52 to 2.95 Å, where Zn had 4 Se at 2.44 to 2.48 Å (of which 1 Se is now 3.44 Å away), and lies 1.2 Å off the site. One pair of parabolas doesn't describe so long a move, so the phonons' energy, the Huang–Rhys factor and the barrier can't be trusted. In our tests in GaN, this method's emission peaks were 0.15 to 0.9 eV too low.", "The remaining notes are on the crystal's structure and ground state.", "Another structure of this formula, one built by analogy in space group I-42d, lies 13 meV per atom below the crystal."]}, "run_times": {"this_property": ["Our DFT code, r²SCAN single point, 2 runs (8 atoms): 6 s (54 k-points) and 13 s (180 k-points) on 4 vCPUs (AMD EPYC).", "Our DFT code, r²SCAN single point with band energies, 3 runs (8 atoms): from 7 s (54 k-points, bands at 4 k-points) to 16 s (108 k-points, bands at 4 k-points) on 4 vCPUs (AMD EPYC), summing to 36 s.", "Our DFT code, HSE06 single point (8 atoms, 108 k-points): 83 s on 16 vCPUs (AMD EPYC).", "Our DFT code, r²SCAN DFPT Γ-point phonons, permittivity and Born charges with their ground state (8 atoms, 128 k-points, further k-points of its own for the field's response): 2.5 min on 16 vCPUs (AMD EPYC).", "pydefect, finite-size charge corrections, 29 runs: 2 to 3 s each on 4 vCPUs (AMD EPYC), summing to 60 s.", "Its runs, timed or not, include those on the perfect crystal, and any on an element, but not those behind its hull of competing phases."]}}